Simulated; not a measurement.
{"formula": "BaLu2O4", "space_group": "Pnma", "property": "core-level binding energy in X-ray photoemission", "of": {"line": "Ba 3d5/2"}, "method": {"name": "HSE06 without the valence electrons' spin–orbit coupling, with a core electron taken out of one atom in a supercell of 84 atoms, and the valence electrons relaxed (ΔSCF)", "program": "dft", "known_error": "In our tests without moments, this calculation in HSE06 put 15 measured lines of elements past Ti too low by 0.4 to 2.8 eV, and in our runs it put the 3d lines of Ba and Cs about 5 eV below estimates that add r²SCAN's shift to the metal's measured line, so only differences between one element's crystals should be set against measurements."}, "notes": ["The hole leaves the supercell charged. The DFT code adds 0.46 eV for its periodic images, with the electrons' permittivity of 4.1 to 4.2 that it gives in r²SCAN.", "Counted from the valence band's top, an energy tells as much of that top as of the atom's charge, and a spectrum that is counted from the Fermi level would lie higher.", "The energies are the calculation's own, with no measured line to set their scale. In the supercell, the DFT code's search for a lower state of the electrons was off. Satellites, vibrations and surfaces are left out.", "The remaining notes are on the crystal's structure and ground state.", "The gap in r²SCAN is typically 20 to 30% too narrow, by our tests."], "caution": "The crystal's structure or ground state is in some doubt; see the notes after the results.", "structure": {"cell": {"a": 10.3, "b": 3.379, "c": 11.931}, "sites": [["Ba", "4c", 0.2464, 0.25, 0.1499], ["Lu", "4c", 0.0724, 0.25, 0.3897], ["Lu", "4c", 0.0781, 0.25, 0.8922], ["O", "4c", 0.07, 0.25, 0.5738], ["O", "4c", 0.2907, 0.25, 0.8461], ["O", "4c", 0.3865, 0.25, 0.5179], ["O", "4c", 0.4805, 0.25, 0.2825]], "relaxed_in": "r²SCAN", "starting_structure": "a calculated one from the Materials Project"}, "values": {"binding_energy_from_the_valence_band_top_eV": 773.13, "counted_from": "the valence band's top"}, "ground_state": {"method": "r²SCAN", "program": "dft", "energy_above_hull_meV_per_atom": 0, "magnetic_order": "none"}, "notes_on_the_results": {"notes": ["The same calculation in plain r²SCAN gives 776.87 eV. Part of that difference is the core's own, and alike in all of the element's crystals.", "The remaining notes are on the crystal's structure and ground state.", "Learned potentials relaxed some other structures of this formula and put them higher, and DFT didn't calculate them, so one may still be lower."]}, "run_times": {"this_property": ["HSE06 single point (28 atoms, 12 k-points): 92 s on 16 vCPUs (AMD EPYC).", "r²SCAN DFPT permittivity and Born charges with their ground state (28 atoms, 24 k-points, 160-point k-mesh for the field's response in a reduced basis): 6.8 min on 16 vCPUs (AMD EPYC).", "pydefect, image-charge correction: 2 s on 4 vCPUs (AMD EPYC).", "HSE06 ΔSCF core-level binding energy from a ground state and a spin-polarised core-hole run (84 atoms, 4 k-points): 41 min on 32 vCPUs (Intel Xeon).", "r²SCAN single point (28 atoms, 12 k-points): 11 s on 4 vCPUs (AMD EPYC).", "r²SCAN ΔSCF core-level binding energy from a ground state and a spin-polarised core-hole run (84 atoms, 4 k-points): 3.7 min on 16 vCPUs (AMD EPYC).", "Together these used 25 vCPU-hours."]}}